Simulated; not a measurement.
{"formula": "Mn5Co2", "space_group": "R-3m", "property": "altermagnetism and spin splitting", "method": {"name": "r²SCAN", "program": "dft", "known_error": "Its classing of a given order agreed with a second analysis for all 137 antiferromagnets in our tests, so it is as sure as the calculated order and structure."}, "notes": ["These values belong to the calculated collinear order, which may well not be the real one, and another order would have others.", "The remaining notes are on the crystal's structure and ground state.", "r²SCAN puts the magnetic metals Cr, Fe and Co too low in energy beside many of their compounds, so one that has been made can seem unstable, most of all where that element is among its competing phases.", "r²SCAN can give a metal moments that are too large, or that the real one lacks, and can choose the wrong order.", "r²SCAN's large moments on Mn made several metals' volumes over 5% too large in our tests."], "caution": "The crystal's structure or ground state is in some doubt; see the notes after the results.", "structure": {"cell": {"a": 4.172, "c": 17.743}, "sites": [["Mn", "3a", 0, 0, 0], ["Mn", "6c", 0, 0, 0.1412], ["Mn", "6c", 0, 0, 0.4236], ["Co", "6c", 0, 0, 0.2836]], "relaxed_in": "r²SCAN", "starting_structure": "a calculated one from the Alexandria database"}, "values": {"is_altermagnet": false, "largest_spin_moment_within_a_sphere_μB": 3.48}, "ground_state": {"method": "r²SCAN", "program": "dft", "energy_above_hull_meV_per_atom": 65, "magnetic_order": "antiferromagnetic"}, "notes_on_the_results": {"notes": ["In the calculated order, spins are parallel out to 2.48 Å, and opposed in all of the Mn1–Mn2 pairs at 2.51 Å and in none of the Co–Mn3 pairs at 2.51 Å. An element's sites are numbered as they come in the structure. The real crystal's pattern can be another.", "It isn't an altermagnet, since a translation takes one spin's atoms to the other's, which makes the two spins' bands the same at every k-point. None of the orders that were searched is one.", "The remaining notes are on the crystal's structure and ground state.", "The crystal's relaxation moved far from the starting structure.", "The crystal's relaxation began in space group C2/c with 14 atoms in the primitive cell, and ended within 0.03 Å of the higher symmetry of space group R-3m."]}}